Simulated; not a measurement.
{"formula": "CaAgF4", "space_group": "I4/mcm", "property": "phonon spectrum", "method": {"name": "harmonic phonons by finite displacements in r²SCAN", "program": "The DFT code for the forces and phonopy 4.13 for the interpolation, with our own scripts for the force constants and sums", "known_error": "In our tests of r²SCAN on magnetic insulators, mostly with a U, the highest optical frequency at Γ, without any longitudinal shift, was typically 1% from the measured one and at worst 35% (17 crystals), and the entropy, which lacks the spins' part, up to 22% too low (4)."}, "notes": ["The force constants are from frozen waves at 4 distinct wavevectors, on a superlattice that is at least 10 Å across.", "The LO–TO splitting is from Born charges and ε∞ found by perturbation theory with PBEsol+U, on the crystal as relaxed in PBEsol+U, with a U of 5 eV on Ag, so the longitudinal modes and the highest frequency are less sure than the rest.", "The optical frequencies at Γ are without the shift of the longitudinal modes.", "The sums over the modes are given whether or not the crystal survives to each temperature, and leave out anharmonicity, thermal expansion and the spins' part.", "An instability between the calculated wavevectors could be missed, as could a weak one to a uniform strain.", "The Debye temperature is that of a Debye spectrum with the same mean frequency, and can lie far from the usual one, which rests on the sound waves.", "The dispersion's lines are in the reciprocal axes of the conventional cell, and run from Γ up to the wave that doubles the primitive cell. A point with * is interpolated, which is least sure for the lowest branches, and can make a real mode imaginary. At ζ = 0 the longitudinal modes have their shift for that direction.", "Wavevectors q are in the reciprocal axes of the conventional cell.", "The remaining notes are on the crystal's structure and ground state.", "r²SCAN can choose the wrong magnetic order, or give one to a crystal that really has none."], "caution": "The crystal's structure or ground state is in some doubt; see the notes after the results.", "values": {"has_imaginary_modes": false, "highest_frequency_cm-1": 488, "optical_frequencies_at_gamma_cm-1": [91, 103, 103, 122, 122, 143, 163, 163, 177, 184, 187, 195, 195, 205, 210, 230, 244, 244, 253, 253, 257, 298, 298, 302, 342, 364, 364, 387, 401, 401, 403, 448, 455], "highest_longitudinal_frequency_at_gamma_cm-1": 480, "frequencies_at_zone_boundary_cm-1": {"q = (0, 0, 1)": [74, 74, 75, 75, 105, 105, 131, 139, 143, 154, 154, 170, 172, 181, 181, 191, 199, 204, 220, 268, 268, 272, 274, 274, 275, 275, 308, 318, 318, 339, 423, 441, 441, 441, 444, 488], "q = (1/2, 1/2, 0)": [74, 84, 93, 101, 105, 120, 121, 122, 127, 147, 157, 178, 183, 202, 210, 210, 224, 244, 248, 250, 258, 267, 275, 280, 285, 292, 292, 301, 308, 392, 397, 397, 424, 437, 450, 462], "q = (1/2, 0, 1/2)": [76, 76, 89, 89, 106, 106, 124, 124, 159, 159, 177, 177, 187, 187, 211, 211, 214, 214, 229, 229, 246, 246, 268, 268, 285, 285, 321, 321, 356, 356, 396, 396, 437, 437, 462, 462]}, "dispersion_cm-1": {"(ζ, 0, 0)": {"ζ = 0": [0, 0, 0, 91, 103, 108, 121, 121, 143, 163, 164, 177, 184, 187, 195, 205, 210, 211, 230, 244, 244, 253, 253, 257, 298, 302, 342, 356, 364, 364, 387, 401, 403, 448, 455, 464], "ζ = 1/2*": [69, 76, 88, 93, 97, 110, 129, 135, 145, 154, 175, 179, 186, 197, 202, 212, 215, 218, 220, 235, 246, 247, 264, 272, 283, 292, 316, 323, 346, 348, 392, 423, 437, 444, 454, 456], "ζ = 1": [74, 74, 75, 75, 105, 105, 131, 139, 143, 154, 154, 170, 172, 181, 181, 191, 199, 204, 220, 268, 268, 272, 274, 274, 275, 275, 308, 318, 318, 339, 423, 441, 441, 441, 444, 488]}, "(ζ, ζ, 0)": {"ζ = 0": [0, 0, 0, 91, 103, 108, 121, 121, 143, 163, 164, 177, 184, 187, 195, 205, 210, 211, 230, 244, 244, 253, 253, 257, 298, 302, 342, 356, 364, 364, 387, 401, 403, 448, 455, 464], "ζ = 1/4*": [54, 58, 84, 93, 95, 108, 129, 135, 143, 157, 165, 169, 184, 197, 204, 212, 218, 230, 231, 239, 242, 251, 257, 269, 285, 299, 321, 327, 340, 383, 396, 399, 422, 438, 447, 467], "ζ = 1/2": [74, 84, 93, 101, 105, 120, 121, 122, 127, 147, 157, 178, 183, 202, 210, 210, 224, 244, 248, 250, 258, 267, 275, 280, 285, 292, 292, 301, 308, 392, 397, 397, 424, 437, 450, 462]}, "(0, 0, ζ)": {"ζ = 0": [0, 0, 0, 91, 103, 103, 121, 121, 148, 163, 163, 177, 184, 187, 195, 195, 205, 210, 230, 244, 244, 253, 253, 298, 298, 300, 302, 342, 364, 364, 401, 401, 403, 448, 455, 480], "ζ = 1/2*": [42, 42, 86, 93, 93, 112, 113, 113, 149, 166, 166, 173, 181, 182, 182, 187, 203, 206, 226, 257, 257, 260, 260, 287, 290, 290, 305, 335, 335, 341, 410, 427, 427, 446, 450, 484], "ζ = 1": [74, 74, 75, 75, 105, 105, 131, 139, 143, 154, 154, 170, 172, 181, 181, 191, 199, 204, 220, 268, 268, 272, 274, 274, 275, 275, 308, 318, 318, 339, 423, 441, 441, 441, 444, 488]}}, "density_of_states": {"bin_width_cm-1": 25, "percent_of_modes": [0, 1, 3, 8, 8, 6, 7, 8, 10, 7, 9, 7, 5, 4, 2, 2, 4, 6, 4, 0]}, "mean_frequency_cm-1": 241, "mean_frequency_by_element_cm-1": {"Ag": 151, "Ca": 221, "F": 268}, "debye_temperature_of_the_mean_frequency_K": 462, "widest_gap_cm-1": 0, "zero_point_energy_meV_per_atom": 44.8, "vibrational_free_energy_meV_per_atom": {"50 K": 45, "100 K": 42, "200 K": 29, "298 K": 7, "600 K": -103, "1000 K": -306}, "vibrational_entropy_J_per_K_mol_atoms": {"50 K": 1.8, "100 K": 7.1, "200 K": 17.8, "298 K": 26.1, "600 K": 42.3, "1000 K": 54.8}, "isochoric_heat_capacity_J_per_K_mol_atoms": {"50 K": 4.3, "100 K": 11.4, "200 K": 19.2, "298 K": 21.9, "600 K": 24.1, "1000 K": 24.6}, "isochoric_specific_heat_at_298_K_J_per_g_K": 0.588, "mean_on_site_force_constant_N_per_m": {"Ag": 227, "Ca": 129, "F": 94}, "rms_displacement_along_one_axis_at_298_K_Å": {"Ag": 0.088, "Ca": 0.086, "F": 0.109}, "rms_displacement_along_one_axis_at_0_K_Å": {"Ag": 0.038, "Ca": 0.047, "F": 0.064}, "rms_displacement_by_axis_at_298_K_Å": {"Ag": {"c": 0.077, "perpendicular to c": 0.092}, "Ca": {"c": 0.087, "perpendicular to c": 0.085}, "F": {"c": 0.112, "perpendicular to c": 0.108}}}, "structure": {"cell": {"a": 5.49, "c": 10.884}, "sites": [["Ag", "4d", 0, 0.5, 0], ["Ca", "4a", 0, 0, 0.25], ["F", "16l", 0.1954, 0.6954, 0.1334]], "relaxed_in": "r²SCAN", "starting_structure": "a calculated one, made by putting other elements into a structure from the Materials Project or the Crystallography Open Database and relaxing it with the learned potential PET-OMat"}, "ground_state": {"method": "r²SCAN", "program": "dft", "energy_above_hull_meV_per_atom": 0, "magnetic_order": "antiferromagnetic"}, "notes_on_the_results": {"notes": ["The zone's boundary is listed only where a wave doubles the cell. The softest mode there has 72% of its kinetic energy on F and 28% on Ca, and moves the atoms mostly perpendicular to c. F moves furthest.", "The spectrum has no gap wider than 6 cm⁻¹.", "The forces are those of its calculated antiferromagnetic order at 0 K.", "The remaining notes are on the crystal's structure and ground state.", "Without a U, the gap in r²SCAN of a compound with moments on an open d shell can be several times too narrow."]}, "run_times": {"this_property": ["r²SCAN single point (24 atoms, 64 k-points, spin-polarised): 30 s on 4 vCPUs (AMD EPYC).", "r²SCAN single point, 27 runs (spin-polarised): from 13 s (24 atoms, 64 k-points) to 44 s (48 atoms, 32 k-points) on 16 vCPUs (AMD EPYC), summing to 14 min.", "PBEsol+U single point, 5 runs (24 atoms, spin-polarised): from 9 s (36 k-points) to 25 s (16 k-points, light settings) on 4 vCPUs (AMD EPYC), summing to 73 s.", "PBEsol+U search for the lowest filling of the orbitals, 2 runs (24 atoms, 8 k-points, spin-polarised, light settings): 9 to 10 s each on 4 vCPUs.", "PBEsol+U relaxation (24 atoms, 36 k-points, spin-polarised, 5 steps): 8 s on 16 vCPUs (AMD EPYC).", "PBEsol+U single point with band energies, 2 runs (24 atoms, 128 k-points, spin-polarised): 39 s (bands at 43 k-points) and 48 s (bands at 34 k-points) on 4 vCPUs.", "PBEsol+U DFPT permittivity and Born charges with their ground state (24 atoms, 75 k-points, 144-point k-mesh for the field's response in a reduced basis, spin-polarised): 71 s on one H100 GPU.", "phonopy, phonon spectrum and thermal properties from given force constants (12 atoms): 8 s on 4 vCPUs (Intel Xeon).", "phonopy, phonon density of states from given force constants (12 atoms): 4 s on 4 vCPUs (Intel Xeon).", "phonopy, phonon dispersion from given force constants (12 atoms): 1 s on 4 vCPUs (Intel Xeon).", "Together these used 4.0 vCPU-hours and 71 s of an H100."]}}